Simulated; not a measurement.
{"formula": "NiTi3V2(PO4)6", "space_group": "R3", "property": "magnetic ground state among collinear orders", "method": {"name": "r²SCAN+U (U = 2.4 eV on Ni, 1.4 eV on Ti and 1 eV on V)", "program": "dft", "known_error": "On oxides and halides with a U in our tests, it told rightly whether a magnet has a net moment or is an antiferromagnet in 158 of 184, missed measured ordered moments by 0.3 μB on average, and gave an order to 10 of 11 that really have none. Its competing phases and elements may have used one too. Put on one zero, their energies agreed within 0.13 meV per atom in nine of ten, but about one magnetic run in fifty ended in another state."}, "notes": ["The moments are spins alone, and a site's is that within a sphere whose radius is about 0.4 of its atom's shortest bond.", "A label such as Ti2 counts that element's sites, in the structure's order.", "In our tests on oxides, the gap in r²SCAN with a U missed measured ones by 0.5 eV on average, and was about as often too wide as too narrow."], "caution": "Some of these results are doubtful; see the notes after them.", "values": {"magnetic_order": "ferromagnetic", "kind_of_order_is_decided_in_this_method": false, "net_moment_μB_per_formula_unit": 8.0, "magnetisation_T": 0.21, "site_moments_μB": {"Ni": 1.73, "Ti2": 0.04, "Ti3": 0.07, "V1": 2.3, "V2": 2.25}, "list_of_orders": [{"order": "parallel spins", "energy_meV_per_magnetic_atom": 0}, {"order": "spins opposed in none of the Ni–V2 pairs at 2.89 Å, 2/3 of the Ni–V1 pairs at 4.98 Å and 1/3 of the V1–V2 pairs at 6.01 Å", "energy_meV_per_magnetic_atom": 0.4}, {"order": "spins opposed in none of the Ni–V2 pairs at 2.89 Å, 1/3 of the Ni–V1 pairs at 4.98 Å and 2/3 of the V1–V2 pairs at 6.01 Å", "energy_meV_per_magnetic_atom": 0.4}, {"order": "Ni opposed to V (spins opposed in all of the Ni–V2 pairs at 2.89 Å, all of the Ni–V1 pairs at 4.98 Å and none of the V1–V2 pairs at 6.01 Å)", "energy_meV_per_magnetic_atom": 0.5}]}, "structure": {"cell": {"a": 8.565, "c": 20.625}, "sites": [["Ni", "3a", 0, 0, -0.0009], ["Ti", "3a", 0, 0, 0.2132], ["Ti", "3a", 0, 0, 0.5037], ["Ti", "3a", 0, 0, 0.7162], ["V", "3a", 0, 0, 0.36], ["V", "3a", 0, 0, 0.8589], ["P", "9b", 0.0405, 0.3741, 0.7728], ["P", "9b", 0.0399, 0.6681, 0.2755], ["O", "9b", 0.0018, 0.8097, 0.6698], ["O", "9b", 0.0044, 0.1906, 0.1674], ["O", "9b", 0.0036, 0.2043, 0.0449], ["O", "9b", 0.0184, 0.8365, 0.2824], ["O", "9b", 0.0224, 0.1851, 0.7823], ["O", "9b", 0.159, 0.6908, 0.2166], ["O", "9b", 0.1635, 0.4888, 0.1049], ["O", "9b", 0.1664, 0.6924, 0.5976]], "relaxed_in": "r²SCAN+U (U = 2.4 eV on Ni, 1.4 eV on Ti and 1 eV on V)", "starting_structure": "a calculated one from the Alexandria database"}, "ground_state": {"method": "r²SCAN+U", "program": "dft", "energy_above_hull_meV_per_atom": 28}, "notes_on_the_results": {"notes": ["By their coarse meshes of k-points, the list's energies can be several meV off.", "The lowest orders that were compared lie within 1 meV per magnetic atom of each other, so in this method the crystal would order only below about 10 K, if at all, unless other pairs of spins couple more strongly.", "The lowest calculated mixture of competing phases rests on the fitted energy of Ni, with which that metal's compounds are usually off by 0.1 eV for each of its atoms, and seldom by over 0.3. Alloys and other metal-rich compounds of Ni are left out in r²SCAN+U, and one of them might lower the mixture.", "The magnetic order is undecided, since the lowest states are too close to rank with confidence. One of them has a net moment of 4.0 μB per formula unit, and the values are for another.", "This is the lowest state found from 17 collinear starts. The list's distances and energies, per Ni or V atom, are from rougher runs with fewer k-points, on the structure relaxed from parallel spins. In the rougher runs, an opposed order at +0.5 meV per Ni or V atom has a gap in r²SCAN+U that is 0.07 eV wider than parallel spins'. The list leaves out further states, from +0.5 up."]}}